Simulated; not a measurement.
{"formula": "Ag3Au2Zn4", "space_group": "C2/m", "property": "relaxed structure and formation energy", "method": {"name": "r²SCAN", "program": "dft", "known_error": "On alloys and other crystals with few anions or none in our tests, it missed measured formation enthalpies by 0.05 eV per atom and volumes by 1.5% on average. Its competing phases and elements may have used any of our builds. Put on one zero, their energies agreed within 0.13 meV per atom in nine of ten, but about one magnetic run in fifty ended in another state."}, "notes": ["The values with spin–orbit coupling rest on a further run, with no atom moved. All the others leave it out.", "The hull is built from a list of measured and predicted phases of these elements, in the same method. Most of those were relaxed by a learned potential and then loosely by DFT, which in a few left the potential's cell as it was.", "In our tests the cohesive energies of 22 transition metals missed by 0.4 eV per atom on average, and a compound carries its elements' errors in proportion.", "The states at the Fermi level are averaged over about 0.1 eV.", "A label such as Ag1 counts that element's sites, in the structure's order.", "The formation energy is relative to fcc Ag, fcc Au and hcp Zn.", "Our list of phases has no other structure of this formula, so none was compared."], "structure": {"cell": {"a": 7.64, "b": 4.473, "c": 8.29, "beta": 88.79}, "sites": [["Ag", "2a", 0, 0, 0], ["Ag", "4i", 0.333, 0, 0.4315], ["Au", "4i", 0.3329, 0, 0.7835], ["Zn", "4i", -0.0004, 0, 0.3338], ["Zn", "4i", 0.3335, 0, 0.1078]], "relaxed_in": "r²SCAN", "before_relaxation": {"source": "a calculated one from the Alexandria database", "space_group": "C2/m", "cell": {"a": 8.175, "b": 4.277, "c": 8.483, "beta": 96.24}, "sites": [["Ag", "2a", 0, 0, 0], ["Ag", "4i", 0.3344, 0, 0.4339], ["Au", "4i", 0.3324, 0, 0.7845], ["Zn", "4i", 0.0025, 0, 0.3349], ["Zn", "4i", 0.3344, 0, 0.1096]]}}, "values": {"formation_energy_eV_per_atom": -0.128, "energy_above_hull_meV_per_atom": 13, "cohesive_energy_eV_per_atom": 2.5, "band_gap_eV": 0.0, "states_at_fermi_level_per_eV_per_atom": 0.25, "unenhanced_sommerfeld_coefficient_mJ_per_K2_per_mol_of_atoms": 0.59, "density_g_per_cm3": 11.48, "volume_Å3_per_atom": 15.73, "magnetic_order": "none", "formation_energy_with_spin_orbit_eV_per_atom": -0.133, "band_gap_with_spin_orbit_eV": 0.0, "states_at_fermi_level_with_spin_orbit_per_eV_per_atom": 0.25, "dimensions_of_bonding": 3, "is_polar": false, "nearest_neighbours_Å": {"Ag–Zn": 2.68, "Au–Zn": 2.69}, "neighbours": {"Ag1": "8 Zn (4 at 2.71, 2 at 2.72 and 2 at 2.77 Å) and 6 Au (2 at 3.08 and 4 at 3.15 Å)", "Ag2": "7 Zn (4 at 2.68 to 2.69 and 3 at 3.17 to 3.24 Å), 3 Ag (2 at 2.80 and 1 at 2.81 Å) and 4 Au (1 at 2.92, 1 at 3.08 and 2 at 3.14 Å)", "Au": "7 Zn (1 at 2.69, 3 at 2.72 and 3 at 2.74 Å) and 7 Ag at 2.92 to 3.15 Å", "Zn1": "7 Ag (4 at 2.69 to 2.77 and 3 at 3.17 to 3.24 Å), 3 Au at 2.74 Å and 4 Zn (1 at 2.76, 1 at 3.13 and 2 at 3.20 Å)", "Zn2": "4 Ag (1 at 2.68, 2 at 2.71 and 1 at 2.72 Å), 4 Au (1 at 2.69 and 3 at 2.72 Å) and 6 Zn at 3.08 to 3.20 Å"}, "lowest_mixture_of_other_formulas": [{"formula": "AgAuZn2", "space_group": "Fm-3m", "share_of_atoms": 0.889, "formation_energy_eV_per_atom": -0.158, "structure_is_from": "the Materials Project"}, {"formula": "Ag", "share_of_atoms": 0.111}], "energy_above_that_mixture_meV_per_atom": 13}, "notes_on_the_results": {"notes": ["DFT reaches this structure both by itself and after a learned potential has taken the relaxation's first steps. No distortion of lower symmetry was looked for, except any that an order of spins or orbitals brings, so the crystal may be unstable against one.", "No lower state came from starting with parallel spins."]}, "run_times": {"relaxation_and_ground_state": ["The learned potential PET-MAD, first guess at the structure, which DFT may not use (9 atoms): 15 s on 4 vCPUs (AMD EPYC).", "r²SCAN single point, 3 runs (9 atoms): from 9 s (72 k-points, spin-polarised) to 14 s (240 k-points, light settings) on 4 vCPUs (AMD EPYC), summing to 35 s.", "r²SCAN single point, 2 runs (9 atoms, 240 k-points, spin-polarised, light settings): 7 to 8 s each on 16 vCPUs (AMD EPYC).", "r²SCAN relaxation, 5 runs (9 atoms): from 9 s (120 k-points, 5 steps) to 36 s (605 k-points, 7 steps) on 16 vCPUs (AMD EPYC), summing to 1.7 min.", "r²SCAN single point with band energies (9 atoms, 324 k-points, bands at 390 k-points): 12 s on 16 vCPUs (AMD EPYC).", "r²SCAN single point with density of states (9 atoms, 144 k-points, 1,152-point k-mesh for the density of states): 15 s on 16 vCPUs (AMD EPYC).", "r²SCAN+SOC single point with density of states (9 atoms, 144 k-points, 1,152-point k-mesh for the density of states): 38 s on 16 vCPUs (AMD EPYC).", "Together these used 51 vCPU-minutes."]}}